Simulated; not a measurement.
{"material": "amorphous La₇₃Si₂₇ oxide", "family": "amorphous high-κ oxides", "design": {"base": "La", "second": "Si", "second_percent": 27, "third": null, "third_percent": 0, "fourth": null, "fourth_percent": 0, "nitrogen": 0}, "nominal_atomic_percent": {"La": 27.7, "O": 62.05, "Si": 10.25}, "method": "One cell of this glass, which learned potentials quenched from the melt and DFT then relaxed. One cell's values scatter about the glass's. Springs kept the hot anions from pairing. So fast a quench leaves more disorder than a real glass has, and the composition may really crystallise or unmix. VASP then calculated the cells in r²SCAN+rVV10 at one k-point, without spin. A cell counts as relaxed if no force is over 0.15 eV/Å. A learned potential proposes how the ions follow a strain or a field, and directions in which it slides are pinned. That can leave one cell's modulus a fifth too high. The moduli are Voigt's averages, an upper bound. Neighbours are counted within 1.32 times the cation's usual distance to its three nearest anions, and their means are over the cations. The mean bond length averages each kind of bond's median. The formation energy is from the elements' crystals and molecules, whose runs had their own cutoff and k-meshes, with no correction. The electrons' responses are plain r²SCAN's. The spectrum is of independent electrons on a finer mesh, with the empty bands raised by HSE06's shift. Tauc's line is fitted where α is 30,000 to 200,000 per cm, and no gap is given where it ends well below the cells' lowest transitions. The index is at 633 nm, from ε∞ in a finite field, with that spectrum's dispersion.", "check_against_measurements": {"summary": "Against measurements on dense films and bulk glasses of oxides and oxynitrides, this method's mean error, and its root-mean-square error in a change, were: density 1% low and 5% (45 cases); Young's modulus 18% low and 21% (29 cases); index 1% high and 3% (34 cases); dielectric constant κ 3% low and 37% (76 cases); Tauc gap 13% low and 23% (31 cases, and 1 with no value). Over amorphous materials of all sorts, they were 1% high and 2% for 50 bond lengths, and 1% high and 13% for 53 coordination numbers. No formation energy or thermal conductivity was compared.", "properties": {"density": {"bar": "met", "least_change_taken_as_resolved": "12%"}, "Young's modulus": {"bar": "missed, with an error in a change of 21% (23% among films), against a bar of 11% and 64% for predicting no change", "least_change_taken_as_resolved": "26%"}, "refractive index": {"bar": "missed, with an error in a change of 4.1% among films, against a bar of 3.5% and 19% for predicting no change", "least_change_taken_as_resolved": "7%"}, "dielectric constant κ": {"bar": "missed, with an error in a change of 37% (45% among films), against a bar of 15% and 90% for predicting no change", "least_change_taken_as_resolved": "57%"}, "Tauc gap": {"bar": "missed, with an error in a change of 23%, against a bar of 9% and 39% for predicting no change", "least_change_taken_as_resolved": "26%"}, "mean bond length": {"bar": "missed, with an error in a change of 2.7% among films, against a bar of 2% and 22% for predicting no change", "least_change_taken_as_resolved": "4%"}, "mean coordination number": {"bar": "missed, with an error in a change of 13% (15% among films), against a bar of 10% and 69% for predicting no change", "least_change_taken_as_resolved": "17%"}}}, "known_limit": "In the comparison with measurements, five of nine films with much La or Zr had a calculated κ of 1.6 to 1.8 times the measured one, though two of LaLuO₃ had a third too little. So a rise in κ that comes from adding either may not be real.", "atoms_in_the_cell": {"La": 28, "O": 64, "Si": 11}, "density_g_per_cm3": 5.419, "youngs_modulus_gpa": 65.459, "mean_coordination": 6.103, "mean_bond_length_angstrom": 2.349, "formation_energy_ev_per_atom": -3.548, "bulk_modulus_gpa": 73.794, "shear_modulus_gpa": 24.205, "failures": [], "structure_from_the_learned_potential": {"cubic_cell_side_angstrom": 11.744, "positions_angstrom": {"La": [[2.346, 3.563, 6.309], [9.442, 0.655, 9.765], [0.803, 10.165, 11.446], [6.267, 9.155, 4.405], [6.06, 3.133, 8.029], [10.316, 8.36, 8.209], [8.246, 4.061, 0.132], [2.418, 9.098, 7.791], [5.83, 6.336, 2.226], [6.413, 11.334, 1.596], [11.386, 8.488, 4.698], [2.686, 10.142, 2.739], [6.754, 7.316, 10.217], [4.053, 4.892, 11.038], [8.499, 11.131, 6.192], [1.319, 7.108, 1.632], [8.043, 2.196, 4.239], [3.144, 1.447, 11.028], [4.791, 0.689, 5.372], [5.104, 6.486, 7.158], [0.458, 4.098, 9.908], [0.292, 0.246, 6.028], [5.632, 10.626, 8.906], [10.855, 4.385, 3.194], [10.167, 11.221, 2.583], [8.462, 6.469, 5.373], [9.365, 7.406, 1.534], [1.708, 1.621, 2.67]], "O": [[0.992, 2.441, 0.144], [6.163, 10.684, 6.372], [8.129, 4.257, 9.501], [5.893, 1.782, 3.033], [7.097, 1.156, 9.32], [5.285, 8.957, 1.844], [11.589, 7.784, 11.732], [2.598, 11.356, 9.335], [9.837, 9.164, 3.236], [4.565, 7.363, 4.255], [2.903, 7.314, 6.334], [7.404, 6.227, 0.47], [5.409, 5.578, 9.325], [7.463, 4.839, 7.011], [0.713, 11.397, 3.791], [0.603, 9.444, 1.821], [3.86, 2.436, 1.349], [3.353, 5.683, 1.881], [5.478, 9.388, 11.022], [6.877, 1.752, 6.045], [4.443, 4.19, 6.798], [0.352, 9.666, 6.712], [2.646, 3.511, 9.952], [11.066, 0.329, 0.148], [2.636, 5.566, 4.468], [4.269, 3.822, 3.482], [4.696, 10.899, 3.708], [7.593, 7.318, 3.316], [0.995, 8.399, 9.532], [2.828, 11.219, 6.72], [8.703, 4.379, 4.073], [5.498, 2.877, 10.515], [7.891, 10.09, 9.55], [2.518, 1.733, 4.845], [9.343, 8.929, 6.179], [6.681, 7.591, 6.022], [11.264, 6.696, 3.074], [9.942, 5.116, 1.167], [8.54, 6.717, 8.371], [11.629, 4.095, 5.505], [2.034, 8.085, 3.911], [11.153, 6.307, 9.54], [1.568, 3.977, 2.796], [8.861, 8.112, 10.994], [4.296, 1.187, 8.016], [4.689, 8.57, 8.388], [9.907, 0.689, 4.782], [10.305, 2.664, 11.019], [8.529, 10.464, 0.475], [7.737, 11.317, 3.412], [7.49, 1.594, 0.174], [6.03, 4.018, 1.528], [2.982, 8.905, 0.539], [10.058, 0.225, 7.697], [10.016, 4.508, 7.653], [1.624, 6.059, 10.948], [4.821, 7.053, 0.058], [10.942, 6.584, 6.339], [10.869, 2.14, 2.001], [10.336, 10.127, 10.193], [2.332, 11.724, 1.026], [1.602, 1.591, 7.737], [5.323, 0.338, 11.104], [0.888, 4.844, 7.714]], "Si": [[3.054, 7.144, 4.745], [4.58, 8.638, 0.384], [11.316, 5.053, 6.774], [0.485, 7.11, 10.401], [5.072, 2.957, 2.288], [8.567, 5.102, 8.205], [6.372, 1.53, 10.748], [2.805, 0.527, 7.974], [2.954, 4.716, 3.098], [11.226, 1.925, 0.415], [8.874, 9.7, 10.827]]}}, "structure_relaxed_by_dft": {"cubic_cell_side_angstrom": 11.697, "positions_angstrom": {"La": [[2.367, 3.54, 6.339], [9.406, 0.691, 9.733], [0.807, 10.112, 11.401], [6.249, 9.123, 4.402], [6.046, 3.133, 8.014], [10.26, 8.362, 8.165], [8.23, 4.046, 0.136], [2.391, 9.053, 7.75], [5.826, 6.294, 2.233], [6.363, 11.281, 1.592], [11.359, 8.493, 4.651], [2.68, 10.084, 2.732], [6.738, 7.286, 10.171], [4.025, 4.867, 10.995], [8.428, 11.133, 6.177], [1.304, 7.058, 1.628], [8.002, 2.243, 4.224], [3.134, 1.438, 10.976], [4.774, 0.706, 5.363], [5.089, 6.476, 7.11], [0.448, 4.066, 9.852], [0.256, 0.281, 6.012], [5.583, 10.583, 8.866], [10.84, 4.371, 3.182], [10.106, 11.204, 2.564], [8.458, 6.462, 5.353], [9.345, 7.372, 1.517], [1.7, 1.604, 2.658]], "O": [[1.005, 2.422, 0.14], [6.109, 10.662, 6.377], [8.097, 4.215, 9.462], [5.872, 1.756, 3.01], [7.07, 1.131, 9.285], [5.224, 8.933, 1.86], [11.528, 7.758, 11.688], [2.619, 11.281, 9.316], [9.789, 9.142, 3.193], [4.573, 7.268, 4.294], [2.86, 7.258, 6.329], [7.398, 6.207, 0.481], [5.396, 5.556, 9.276], [7.463, 4.804, 6.956], [0.672, 11.327, 3.786], [0.594, 9.382, 1.829], [3.838, 2.453, 1.327], [3.356, 5.685, 1.884], [5.452, 9.356, 10.984], [6.858, 1.747, 6.044], [4.455, 4.174, 6.746], [0.337, 9.632, 6.692], [2.64, 3.488, 9.876], [11.014, 0.319, 0.166], [2.596, 5.502, 4.467], [4.274, 3.81, 3.473], [4.641, 10.88, 3.701], [7.558, 7.32, 3.314], [0.987, 8.357, 9.49], [2.825, 11.171, 6.691], [8.654, 4.404, 3.995], [5.487, 2.874, 10.486], [7.843, 9.99, 9.459], [2.487, 1.741, 4.832], [9.301, 8.937, 6.133], [6.687, 7.586, 6.022], [11.198, 6.661, 3.095], [9.962, 5.083, 1.129], [8.516, 6.686, 8.334], [11.589, 4.038, 5.486], [2.05, 8.029, 3.883], [11.092, 6.264, 9.495], [1.561, 3.96, 2.728], [8.842, 8.077, 10.943], [4.256, 1.224, 7.99], [4.653, 8.537, 8.336], [9.845, 0.739, 4.744], [10.278, 2.655, 10.952], [8.462, 10.44, 0.445], [7.67, 11.245, 3.429], [7.501, 1.6, 0.181], [6.036, 3.994, 1.516], [2.944, 8.827, 0.537], [10.016, 0.256, 7.663], [10.007, 4.467, 7.64], [1.612, 6.02, 10.923], [4.83, 7.008, 0.069], [10.897, 6.558, 6.296], [10.816, 2.147, 1.998], [10.29, 10.111, 10.133], [2.325, 11.673, 1.02], [1.548, 1.564, 7.75], [5.31, 0.34, 11.095], [0.915, 4.853, 7.673]], "Si": [[3.04, 7.074, 4.741], [4.551, 8.588, 0.386], [11.287, 5.03, 6.739], [0.469, 7.068, 10.359], [5.062, 2.943, 2.268], [8.553, 5.067, 8.17], [6.363, 1.527, 10.724], [2.78, 0.518, 7.955], [2.945, 4.687, 3.08], [11.188, 1.919, 0.414], [8.828, 9.665, 10.758]]}}, "run_times": ["melt and quench on the learned potential PET-MAD-S 1.6 (with VASP's single points, to correct its pressure), 6 runs (100 to 103 atoms): 4,546 to 11,213 s each on 4 vCPUs (AMD EPYC, Intel Xeon).", "r²SCAN+rVV10 relaxation in VASP, 6 runs (100 to 103 atoms): 468 to 1,331 s each on 16 vCPUs (Intel Xeon).", "r²SCAN response to a field in VASP, 4 runs (100 to 103 atoms): 2,333 to 3,627 s each on 16 vCPUs (AMD EPYC, Intel Xeon).", "r²SCAN+rVV10 force constants in VASP, 4 runs (100 to 103 atoms): 811 to 2,081 s each on 16 vCPUs (AMD EPYC, Intel Xeon).", "r²SCAN+rVV10 elastic constants in VASP, 6 runs (100 to 103 atoms): 1,535 to 3,211 s each on 16 vCPUs (AMD EPYC, Intel Xeon).", "HSE06 levels in VASP, 4 runs (100 to 103 atoms): 346 to 565 s each on 16 vCPUs (AMD EPYC, Intel Xeon).", "r²SCAN optical spectrum in VASP, 4 runs (100 to 103 atoms): 1,201 to 2,173 s each on 16 vCPUs (AMD EPYC, Intel Xeon)."]}